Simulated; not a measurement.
{"formula": "Ag3OsBr8", "space_group": "C222", "property": "magnetic ordering temperature, exchange couplings and magnons", "method": {"name": "r²SCAN linear response, with a classical Monte Carlo", "program": "The DFT code and UppASD 6.0.2", "known_error": "Our tests had too few crystals with such spins to give its error, but a weak ferromagnet's temperature can be over ten times too high."}, "notes": ["These values belong to the calculated collinear order, which may well not be the real one, and another order would have others.", "The spins are turned slightly, with all the electrons free to relax, and the energy is mapped on E = −Σ J e·e over pairs of unit vectors, so a positive J favours parallel spins.", "The response is on a k-mesh of 140 points, with 252 empty bands and a smearing of 0.1 eV.", "The model leaves out anisotropy, which can hold a collinear order against a small gain.", "The Curie–Weiss temperature is much rougher than an ordering temperature, and can have the wrong sign where couplings compete.", "A coupling's neighbours are the number of such pairs that an atom of its first site has, on average.", "The values leave out spin–orbit coupling.", "The remaining notes are on the crystal's structure and ground state.", "Without a U, r²SCAN+rVV10 can turn an insulating oxide or halide with moments into a metal.", "The magnetic orders were compared without spin–orbit coupling, which is strong on Os, and can change which is lowest.", "r²SCAN+rVV10 can give a metal moments that are too large, or that the real one lacks, and can choose the wrong order."], "caution": "Some of these results are doubtful; see the notes after them.", "values": {"neel_temperature_K": null, "mean_field_temperature_K": null, "curie_weiss_temperature_K": -23, "model_keeps_the_order": false, "magnon_bandwidth_meV": null, "mean_spins_with_what_they_induce_μB": {"Os": 2.44}, "chief_couplings": [{"pair": "Os–Os", "distance_Å": 6.62, "neighbours": 4, "spins": "half opposed", "J_meV": 0.21}, {"pair": "Os–Os", "distance_Å": 7.48, "neighbours": 2, "spins": "opposed", "J_meV": -2.63}, {"pair": "Os–Os", "distance_Å": 8.13, "neighbours": 2, "spins": "parallel", "J_meV": -2.58}, {"pair": "Os–Os", "distance_Å": 10.49, "neighbours": 8, "spins": "half opposed", "J_meV": 1.1}, {"pair": "Os–Os", "distance_Å": 11.05, "neighbours": 4, "spins": "opposed", "J_meV": -0.74}, {"pair": "Os–Os", "distance_Å": 12.48, "neighbours": 2, "spins": "parallel", "J_meV": 0.31}, {"pair": "Os–Os", "distance_Å": 12.48, "neighbours": 2, "spins": "opposed", "J_meV": 0.18}]}, "structure": {"cell": {"a": 7.483, "b": 10.929, "c": 8.133}, "sites": [["Ag", "2a", 0, 0, 0], ["Ag", "4k", 0.25, 0.25, 0.7629], ["Os", "2d", 0, 0, 0.5], ["Br", "4g", 0, 0.2423, 0], ["Br", "4h", 0, 0.2283, 0.5], ["Br", "8l", 0.2366, -0.0045, 0.7128]], "relaxed_in": "r²SCAN+rVV10", "starting_structure": "a calculated one from the Alexandria database"}, "ground_state": {"method": "r²SCAN+rVV10", "program": "dft", "energy_above_hull_meV_per_atom": 22, "magnetic_order": "antiferromagnetic"}, "notes_on_the_results": {"notes": ["An oxide or a halide without a gap is often a false metal, whose couplings can be far from the real crystal's.", "In this calculation it is a metal.", "All of one atom's couplings add up to: Os +1.44 meV. In such a sum each counts as positive where it favours this order. The model fades them out between 7 and 14 Å, and each sum is of the faded ones, though the chief couplings are given whole. Pairs that the crystal's symmetry relates have different couplings in this order, which no Heisenberg model on a rigid lattice would give. The couplings are therefore averaged, and then add up to: Os +1.54 meV. In the model, parallel spins lie 3.7 meV per spin above this order, with the structure held.", "Cooled in UppASD, the model ends in a spiral or canted state, 3.9 meV per spin below this order. That gain is 83.5% of the cooled state's energy. In that state the Os–Os pairs at 8.13 Å that are parallel in this order have a mean cosine of −1.00, and the Os–Os pairs at 10.49 Å that are opposed in this order have a mean cosine of +0.28. That is for the averaged couplings. With those that were calculated, a small turn lowers this order's energy markedly, so a canted state or another order may lie lower.", "In a classical Monte Carlo (UppASD) the cooled state orders at 18 K, against 36 K in mean field. Since that state isn't the collinear order that was calculated, neither of its temperatures is given as a value. Couplings from small turns may not hold so far from the calculated order, so they suggest only that turning some spins would lower it."]}, "run_times": {"this_property": ["r²SCAN single point (24 atoms, 24 k-points, spin-polarised, light settings): 27 s on 16 vCPUs (Intel Xeon).", "r²SCAN single point with exchange couplings (24 atoms, 140 k-points, spin-polarised): 30 min on 32 vCPUs (Intel Xeon).", "UppASD, classical Heisenberg Monte Carlo temperature scan with the model's ground state (2 spins and 34 couplings per cell, supercells of some thousands of spins): 41 s on 16 vCPUs (AMD EPYC).", "Together these used 17 vCPU-hours."]}}